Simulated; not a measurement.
{"formula": "Y2Ni3CuGa4", "space_group": "P-4m2", "property": "relaxed structure and formation energy", "method": {"name": "r²SCAN", "program": "dft", "known_error": "On alloys and other crystals with few anions or none in our tests, it missed measured formation enthalpies by 0.05 eV per atom and volumes by 1.5% on average. Its competing phases and elements may have used any of our builds. Put on one zero, their energies agreed within 0.13 meV per atom in nine of ten, but about one magnetic run in fifty ended in another state."}, "notes": ["A learned potential took the relaxation's first steps, and DFT finished it. No distortion of lower symmetry was looked for, except any that an order of spins or orbitals brings, so the crystal may be unstable against one.", "The hull is built from a list of measured and predicted phases of these elements, in the same method. Most of those were relaxed by a learned potential and then loosely by DFT, which in a few left the potential's cell as it was.", "In our tests the cohesive energies of 22 transition metals missed by 0.4 eV per atom on average, and a compound carries its elements' errors in proportion.", "The states at the Fermi level are averaged over about 0.1 eV.", "A label such as Ni1 counts that element's sites, in the structure's order.", "The formation energy is relative to hcp Y (ferromagnetic in r²SCAN, unlike the real metal; the moments lower that metal by about 40 meV per Y atom), ferromagnetic fcc Ni, fcc Cu and α-Ga.", "Our list of phases has no other structure of this formula, so none was compared."], "values": {"formation_energy_eV_per_atom": -0.568, "energy_above_hull_meV_per_atom": 27, "cohesive_energy_eV_per_atom": 4.31, "band_gap_eV": 0.0, "states_at_fermi_level_per_eV_per_atom": 0.63, "unenhanced_sommerfeld_coefficient_mJ_per_K2_per_mol_of_atoms": 1.48, "density_g_per_cm3": 7.14, "volume_Å3_per_atom": 16.2, "magnetic_order": "none", "dimensions_of_bonding": 3, "is_polar": false, "nearest_neighbours_Å": {"Ni–Ga": 2.33, "Cu–Ga": 2.4, "Y–Ni": 3.11}, "neighbours": {"Y": "6 Ni (4 at 3.11 and 2 at 3.17 Å), 8 Ga (4 at 3.12 and 4 at 3.17 Å) and 2 Cu at 3.17 Å", "Ni1": "4 Ga at 2.40 Å, 4 Cu at 2.89 Å and 4 Y at 3.17 Å [distorted cuboctahedron]", "Ni2": "5 Ga (1 at 2.33 and 4 at 2.40 Å) and 4 Y at 3.11 Å", "Cu": "4 Ga at 2.40 Å, 4 Ni at 2.89 Å and 4 Y at 3.17 Å [distorted cuboctahedron]", "Ga1 and Ga2": "4 Ni at 2.40 Å, 4 Ga at 2.89 Å and 4 Y at 3.17 Å [distorted cuboctahedron]", "Ga3": "3 Ni (1 at 2.33 and 2 at 2.40 Å), 2 Cu at 2.40 Å and 4 Y at 3.12 Å"}, "shortest_distances_of_other_pairs_Å": {"Ni–Ni": 3.84}, "lowest_mixture_of_other_formulas": [{"formula": "YNiGa2", "space_group": "Cmmm", "share_of_atoms": 0.6, "formation_energy_eV_per_atom": -0.708, "structure_is_by_analogy": true}, {"formula": "YNi3Ga2", "space_group": "P-62m", "share_of_atoms": 0.3, "formation_energy_eV_per_atom": -0.566, "structure_is_by_analogy": true}, {"formula": "Cu", "share_of_atoms": 0.1}], "energy_above_that_mixture_meV_per_atom": 27}, "structure": {"cell": {"a": 4.087, "c": 9.699}, "sites": [["Y", "2g", 0, 0.5, 0.2502], ["Ni", "1a", 0, 0, 0], ["Ni", "2g", 0, 0.5, 0.6302], ["Cu", "1b", 0.5, 0.5, 0], ["Ga", "1c", 0.5, 0.5, 0.5], ["Ga", "1d", 0, 0, 0.5], ["Ga", "2g", 0, 0.5, 0.8702]], "relaxed_in": "r²SCAN", "before_relaxation": {"source": "a calculated one from the Alexandria database", "space_group": "P-4m2", "cell": {"a": 4.002, "c": 10.384}, "sites": [["Y", "2g", 0, 0.5, 0.2572], ["Ni", "1a", 0, 0, 0], ["Ni", "2g", 0, 0.5, 0.6353], ["Cu", "1b", 0.5, 0.5, 0], ["Ga", "1c", 0.5, 0.5, 0.5], ["Ga", "1d", 0, 0, 0.5], ["Ga", "2g", 0, 0.5, 0.8651]]}}, "notes_on_the_results": {"notes": ["The YNiGa₂ in the mixture lies 14 meV per atom below a measured form, which is in space group Cmcm (COD 1523101).", "The YNi₃Ga₂ in the mixture lies 14 meV per atom below a measured form, which is in space group P6/mmm (COD 1523637).", "No lower state came from starting with parallel or opposed spins."]}, "run_times": {"relaxation_and_ground_state": ["The learned potential PET-OMat, first guess at the structure, which DFT may not use (10 atoms): 12 s on 4 vCPUs (AMD EPYC).", "r²SCAN single point, 10 runs: from 11 s (10 atoms, 196 k-points, light settings) to 57 s (20 atoms, 98 k-points, spin-polarised, light settings) on 4 vCPUs (AMD EPYC), summing to 4.2 min.", "r²SCAN single point (20 atoms, 128 k-points, spin-polarised, light settings): 30 s on 16 vCPUs (AMD EPYC).", "r²SCAN relaxation, 2 runs (10 atoms, 5 steps): 13 s (256 k-points) and 18 s (576 k-points) on 16 vCPUs (AMD EPYC).", "r²SCAN single point with band energies (10 atoms, 256 k-points, bands at 148 k-points): 13 s on 16 vCPUs (AMD EPYC).", "Together these used 37 vCPU-minutes."]}}